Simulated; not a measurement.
{"formula": "RuSbO4", "space_group": "P2/c", "property": "magnetic ordering temperature, exchange couplings and magnons", "method": {"name": "r²SCAN fit to collinear orders' energies, with a classical Monte Carlo", "program": "The DFT code and UppASD 6.0.2", "known_error": "On insulators in our tests, it came within a quarter of the measured ordering temperature for 8 of 17, and was mostly too high."}, "notes": ["These values belong to the calculated collinear order, which may well not be the real one, and another order would have others.", "The couplings are from the energies of collinear orders, with the relaxed crystal held. 21 runs were made, in cells of up to 24 atoms. The k-meshes have 72 to 144 points. The order's distortion, which is averaged out of the structure, is left out of these runs too. It lowers the calculated order, so the model can understate that order's stability and its ordering temperature.", "The model leaves out anisotropy, which can hold a collinear order against a small gain.", "The Curie–Weiss temperature is much rougher than an ordering temperature, and can have the wrong sign where couplings compete.", "A coupling's neighbours are the number of such pairs that an atom of its first site has, on average.", "With the same couplings, quantum spins S would have mean-field and Curie–Weiss temperatures (S + 1)/S times as large as these classical ones.", "The values leave out spin–orbit coupling.", "The remaining notes are on the crystal's structure and ground state.", "The magnetic orders were compared without spin–orbit coupling, which is strong on Ru, and can change which is lowest.", "r²SCAN can choose the wrong magnetic order, or give one to a crystal that really has none."], "caution": "Some of these results are doubtful; see the notes after them.", "values": {"neel_temperature_K": null, "mean_field_temperature_K": null, "curie_weiss_temperature_K": 47, "model_keeps_the_order": false, "magnon_bandwidth_meV": null, "mean_spins_with_what_they_induce_μB": {"Ru": 1.0}, "chief_couplings": [{"pair": "Ru–Ru", "distance_Å": 3.05, "neighbours": 2, "spins": "half opposed", "J_meV": 7.09}, {"pair": "Ru–Ru", "distance_Å": 4.6, "neighbours": 2, "spins": "opposed", "J_meV": -0.81}, {"pair": "Ru–Ru", "distance_Å": 4.78, "neighbours": 2, "spins": "half opposed", "J_meV": 0.58}, {"pair": "Ru–Ru", "distance_Å": 5.17, "neighbours": 2, "spins": "opposed", "J_meV": -0.9}, {"pair": "Ru–Ru", "distance_Å": 5.51, "neighbours": 2, "spins": "half opposed", "J_meV": -0.55}, {"pair": "Ru–Ru", "distance_Å": 5.64, "neighbours": 2, "spins": "parallel", "J_meV": 0.44}, {"pair": "Ru–Ru", "distance_Å": 6.91, "neighbours": 2, "spins": "parallel", "J_meV": 0.19}]}, "structure": {"cell": {"a": 4.596, "b": 5.641, "c": 5.171, "beta": 90.18}, "sites": [["Ru", "2e", 0, 0.1438, 0.25], ["Sb", "2f", 0.5, 0.6599, 0.25], ["O", "4g", 0.2404, 0.1082, 0.5815], ["O", "4g", 0.2718, 0.3903, 0.0771]], "relaxed_in": "r²SCAN", "starting_structure": "a calculated one from the Open Quantum Materials Database"}, "ground_state": {"method": "r²SCAN", "program": "dft", "energy_above_hull_meV_per_atom": 79, "magnetic_order": "antiferromagnetic"}, "notes_on_the_results": {"notes": ["They are fitted to E = −Σ J e·e over pairs of unit vectors, so a positive J favours parallel spins. There are 9 couplings, out to 7.3 Å, which take in those of longer bonds. Of the couplings, 2 are too small to tell from none, and taken as none. The fit has no separate term for 3 bonds within that reach, the shortest at 5.52 Å, so their couplings are either missing or taken in by others. The fit misses the energies by 0.22 meV per spin, where those energies span 17 meV per spin. With only 7 of the couplings it misses by 0.26, so the others may be standing in for something else, and the results are rough. One of the orders lies 6.0 meV per spin below the calculated order.", "All of one atom's couplings add up to: Ru +4.69 meV. In such a sum each counts as positive where it favours this order. In the model, parallel spins lie 3.7 meV per spin below this order, with the structure held.", "Cooled in UppASD, the model ends in another collinear order, 6.0 meV per spin below this order. That gain is 72.0% of the cooled state's energy. In that state the Ru–Ru pairs at 3.05 Å that are opposed in this order have a mean cosine of +1.00, and the Ru–Ru pairs at 5.17 Å that are opposed in this order have a mean cosine of +1.00.", "In a classical Monte Carlo (UppASD) the cooled state orders at 35 K, against 65 K in mean field. Since that state isn't the collinear order that was calculated, neither of its temperatures is given as a value.", "The remaining notes are on the crystal's structure and ground state.", "The crystal lies 79 meV per atom above another structure of this formula, one from Alexandria in space group I4_1md.", "In its magnetic order, a distortion strains the crystal by up to 1.0% and shifts atoms by up to 0.03 Å, which is averaged out in the structure that is given.", "Without a U, the gap in r²SCAN of a compound with moments on an open d shell can be several times too narrow."]}, "run_times": {"this_property": ["r²SCAN single point, 19 runs (24 atoms, spin-polarised): from 6 s (80 k-points) to 38 s (72 k-points) on 16 vCPUs, summing to 5.9 min.", "r²SCAN single point, 2 runs (12 atoms, 144 k-points, spin-polarised): 24 to 38 s each on 4 vCPUs (Intel Xeon).", "UppASD, classical Heisenberg Monte Carlo temperature scan with the model's ground state (4 spins and 28 couplings per cell, supercells of some thousands of spins): 36 s on 16 vCPUs (AMD EPYC).", "Together these used 1.8 vCPU-hours."]}}